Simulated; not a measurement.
{"formula": "Hg2TeS", "space_group": "R3m", "property": "relaxed structure and formation energy", "method": {"name": "r²SCAN+rVV10", "program": "our DFT code", "known_error": "On compounds with a large volume per atom in our tests, it missed measured formation enthalpies by 0.06 eV per atom and volumes by 1.7% on average. Its competing phases and elements may have used any of our builds. Put on one zero, their energies agreed within 0.13 meV per atom in nine of ten, but about one magnetic run in fifty ended in another state."}, "notes": ["A learned potential took the relaxation's first steps, and DFT finished it. No distortion of lower symmetry was looked for, except any that an order of spins or orbitals brings, so the crystal may be unstable against one.", "The values with spin–orbit coupling rest on a further run, with no atom moved. All the others leave it out. In our tests on six compounds, our DFT code and VASP differed by 0.01 eV per atom on average in the coupling's effect on the formation energy.", "The hull is built from a list of measured and predicted phases of these elements, in the same method. Most of those were relaxed by a learned potential and then loosely by DFT, which in a few left the potential's cell as it was.", "A label such as Hg1 counts that element's sites, in the structure's order.", "The formation energy is relative to solid Hg, trigonal Te and orthorhombic S₈.", "The relaxed crystal is itself among the listed phases, one from the Materials Project."], "caution": "Some of these results are doubtful; see the notes after them.", "structure": {"cell": {"a": 4.389, "c": 21.607}, "sites": [["Hg", "3a", 0, 0, 0], ["Hg", "3a", 0, 0, 0.4837], ["Te", "3a", 0, 0, 0.614], ["S", "3a", 0, 0, 0.1171]], "relaxed_in": "r²SCAN+rVV10", "before_relaxation": {"source": "a calculated one from the Materials Project", "space_group": "R3m", "cell": {"a": 4.486, "c": 21.981}, "sites": [["Hg", "3a", 0, 0, 0], ["Hg", "3a", 0, 0, 0.4846], ["Te", "3a", 0, 0, 0.615], ["S", "3a", 0, 0, 0.1173]]}}, "values": {"formation_energy_eV_per_atom": -0.137, "energy_above_hull_meV_per_atom": 65, "cohesive_energy_eV_per_atom": 1.9, "band_gap_eV": 0.0, "states_at_fermi_level_per_eV_per_atom": 0.04, "unenhanced_sommerfeld_coefficient_mJ_per_K2_per_mol_of_atoms": 0.1, "density_g_per_cm3": 7.75, "volume_Å3_per_atom": 30.05, "magnetic_order": "none", "formation_energy_with_spin_orbit_eV_per_atom": -0.151, "band_gap_with_spin_orbit_eV": 0.0, "states_at_fermi_level_with_spin_orbit_per_eV_per_atom": 0.04, "dimensions_of_bonding": 3, "is_polar": true, "nearest_neighbours_Å": {"Hg–S": 2.53, "Hg–Te": 2.78}, "neighbours": {"Hg1": "1 S at 2.53 Å and 3 Te at 2.78 Å [HgSTe₃ tetrahedron, angles 104 to 114°]", "Hg2": "3 S at 2.63 Å and 1 Te at 2.82 Å [HgS₃Te tetrahedron, angles 106 to 113°]", "Te": "4 Hg (3 at 2.78 and 1 at 2.82 Å)", "S": "4 Hg (1 at 2.53 and 3 at 2.63 Å)"}, "lowest_mixture_of_other_formulas": [{"formula": "HgS", "space_group": "P3_221", "share_of_atoms": 0.5, "formation_energy_eV_per_atom": -0.242, "structure_is_from": "the Materials Project"}, {"formula": "HgTe", "space_group": "F-43m", "share_of_atoms": 0.5, "formation_energy_eV_per_atom": -0.161, "structure_is_from": "the Materials Project"}], "energy_above_that_mixture_meV_per_atom": 65}, "notes_on_the_results": {"notes": ["The states at the Fermi level are averaged over about 0.1 eV. Its bands overlap so little that this average may be what gives it most of them, so they and the Sommerfeld coefficient are only rough.", "Through its 3 Te and 1 S, Hg1 shares corners with 12 Hg (Hg–S/Te–Hg 104 to 114°). Through its 1 Te and 3 S, Hg2 shares corners with 12 Hg (Hg–S/Te–Hg 106 to 114°).", "Another structure of this formula, one from Alexandria in space group I-42d, lies 30 meV per atom below the crystal. That structure has a formation energy of −0.167 eV per atom and 29.9 Å³ per atom, and is listed with 8 atoms in its primitive cell. On its own mesh of k-points, that structure's gap is 0.1 eV in r²SCAN+rVV10 (a full calculation, which looks between those k-points, may find it up to 1 eV narrower, or closed).", "No lower state came from starting with parallel spins.", "It has no gap, as the valence and conduction bands overlap, by at least 0.04 eV.", "With spin–orbit coupling it has no gap, as the valence and conduction bands overlap by at least 0.02 eV. Without it there is none, as they overlap by at least 0.04 eV. The two overlaps come from different k-points, so a change in them needn't all be the coupling's.", "Its bands, in r²SCAN+rVV10, touch or overlap only slightly, and that functional can close a real gap."]}, "run_times": {"relaxation_and_ground_state": ["The learned potential PET-MAD, first guess at the structure, which DFT may not use (4 atoms): 8 s on 4 vCPUs (Intel Xeon).", "Our DFT code, r²SCAN+rVV10 single point, 4 runs (4 atoms): from 3 s (256 k-points, light settings) to 11 s (256 k-points, spin-polarised, light settings) on 4 vCPUs, summing to 28 s.", "Our DFT code, r²SCAN+rVV10 relaxation (4 atoms, 338 k-points, 5 steps): 8 s on 4 vCPUs (AMD EPYC 9R45).", "Our DFT code, r²SCAN+rVV10 relaxation (4 atoms, 2,025 k-points, 3 steps): 14 s on 16 vCPUs (Intel Xeon).", "Our DFT code, r²SCAN+rVV10 single point with band energies, 4 runs (4 atoms, 392 k-points): from 8 s (bands at 10 k-points) to 46 s (bands at 663 k-points) on 4 vCPUs (Intel Xeon), summing to 86 s.", "Our DFT code, r²SCAN+rVV10 single point with density of states (4 atoms, 1,323 k-points): 17 s on 4 vCPUs (AMD EPYC 9R45).", "Our DFT code, r²SCAN+rVV10+SOC single point with density of states (4 atoms, 1,323 k-points): 2.2 min on 4 vCPUs (Intel Xeon 6975P-C).", "Our DFT code, r²SCAN+rVV10+SOC single point with band energies (4 atoms, 1,323 k-points, bands at 10 k-points): 61 s on 4 vCPUs (Intel Xeon 6975P-C).", "Together these used 26 vCPU-minutes."]}}